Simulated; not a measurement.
{"formula": "Zr3Cu3O", "space_group": "Fd-3m", "property": "optical response and colour of a metal", "method": {"name": "r²SCAN", "program": "dft", "known_error": "In our tests on 21 metals, its reflectance near 633 nm missed the measured one by 4 percentage points in the median, but by 19 to 28 in copper, TiN and AuAl₂, and in an earlier test by 38 in VN."}, "notes": ["The spectrum is that of independent particles, without local fields or spin–orbit coupling. The free electrons' damping isn't calculated, but taken as 0.1 eV. The transitions between bands are smeared by 0.1 eV, and their lifetimes, which would smooth peaks and dips, are left out.", "A reflectance is a flat surface's at normal incidence, and the colour is that of its mirror reflection in daylight. They and ε are means over polarisations. The film is free-standing and has that mean ε, and the sunlight is AM1.5G. The sphere is far smaller than the wavelength, and a value for a range is a mean over photon energy. The dip is the lowest clear local minimum from 390 to 750 nm, and its place is only rough.", "r²SCAN puts the filled d bands of Cu too high, so any transitions from them begin too low, in a true metal by some tenths of an eV.", "The lowest plasmon is taken as the first energy at which ε₁ rises through zero with an ε₂ under 2, or under 5 if that zero is sharp. The strongest peak of energy loss can lie far higher. Over 8 eV ε₁ often grazes zero, so the plasmon can be many eV wide, and another zero could have counted. Its energy hasn't been tested against measurement.", "The remaining notes are on the crystal's structure and ground state.", "r²SCAN binds monovalent Cu in oxides too weakly against divalent Cu and the metal, by about 0.1 eV for each Cu atom in our test against measurement. So it makes Cu₂O unstable against CuO and Cu, though the real one is stable."], "values": {"unscreened_plasma_energy_of_free_electrons_eV": 2.36, "lowest_plasmon_eV": 14.97, "interband_onset_eV": null, "reflectance_percent": {"450 nm": 46, "550 nm": 54, "633 nm": 59, "650 nm": 58}, "permittivity_at_633_nm": {"ε1": -5.4, "ε2": 20}, "dip_in_reflectance": {"wavelength_nm": 400, "reflectance_percent": 41}, "interband_ε2": {"0.5 eV": 92, "0.75 eV": 61, "1 eV": 43, "1.25 eV": 33, "1.5 eV": 23, "2 eV": 19, "3 eV": 11, "5 eV": 6.3}, "plasmonic_quality_−ε1/ε2_at_633_nm": 0.27, "colour_CIELAB": {"L*": 79, "a*": 2, "b*": 10, "C*": 10}, "sunlight_absorbed_by_an_opaque_piece_percent": 40, "daylight_through_a_10_nm_film_percent": 30, "absorption_of_a_small_sphere_in_water_um2_per_um3": {"400 to 700 nm": 19, "700 to 1350 nm": 5.2}, "mean_interband_ε2_from_800_to_2500_nm": 48}, "structure": {"origin_choice": 2, "cell": {"a": 11.831}, "sites": [["Zr", "48f", 0.4297, 0.125, 0.125], ["Cu", "16c", 0, 0, 0], ["Cu", "32e", 0.2055, 0.2055, 0.2055], ["O", "16d", 0.5, 0.5, 0.5]], "relaxed_in": "r²SCAN", "starting_structure": "a calculated one from the Alexandria database"}, "ground_state": {"method": "r²SCAN", "program": "dft", "energy_above_hull_meV_per_atom": 52, "magnetic_order": "none"}, "notes_on_the_results": {"notes": ["The mean ε₁ first rises through zero at 2.55 eV, but with an ε₂ of 10 that is too damped to count as a plasmon. The lowest zero that is sharp, or has little loss, is the plasmon at 14.97 eV.", "The mean ε₂ of the transitions between bands is already over 1 at 0.3 eV, the lowest energy that is looked at, so no onset is given. A clear window, in which it stays under 1 just above the plasmon, is looked for only where the plasmon lies under 5 eV.", "Between 0.5 and 5 eV, a small sphere of it in water absorbs with its most prominent peak at 2.48 eV, where its cross-section for each volume is 26 μm² per μm³ and ε is −1.8 + 10i. By 5 eV that cross-section has risen further, to 65. The sphere's plasmon needs ε₁ near −3.5 and a small ε₂."]}, "run_times": {"this_property": ["r²SCAN single point with independent-particle optics (28 atoms, 6×6×6 k-mesh, 386 bands, k·p interpolation between the k-points): 63 s on 16 vCPUs (AMD EPYC)."]}}